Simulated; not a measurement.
{"material": "NiAl(110) on TiSi₂(010) (C49 structure)", "family": "metal films on ceramics with which they would react", "design": {"metal": "NiAl(110)", "substrate": "C49-TiSi2(010)"}, "interface": "NiAl(110) on TiSi₂(010) (C49 structure)", "metal_structure": "caesium chloride", "model": "A clean film on a clean face, at 0 K. It is strained to a common cell with at least six of its atoms to a layer, and never to a smaller one or a multiple of that, even where the two lattices match, so it usually meets the face at many different sites. The work of adhesion is the work to part them, or twice the metal's surface energy if that is less. The contact angle follows from it by the Young–Dupré equation.", "method": "r²SCAN+rVV10 with PAW at 450 eV, in the DFT code. The learned potential PET-MAD searched for the face's reconstruction and the film's placing, and DFT relaxed the lowest that it found, with the ceramic's lower half held and the film's outer layers rigid. There is no dipole correction. Each material's crystal and surface energy, and an insulator's band edges, were calculated once beforehand, and aren't among this design's timed runs.", "check_against_measurements": {"summary": "This method failed its check. On 45 pairs that would react, changes in the work of adhesion were 1.3 J/m² from those of liquid drops, mostly read at second hand, where 0.45 was allowed and predicting none gives 0.94. Under half of the large changes had the right sign. The drops' works were divided by 0.78, for temperature. A real drop lies on the products of its reaction, while this film lies on the unreacted crystal. The angle was not scored, and the height and any barrier are unchecked.", "properties": {}}, "known_limit": "The work to part is the strained film's, while the metal's surface energy is the unstrained one. The contact angle, the cap on the work of adhesion and any interface energy therefore mix the two, and may be biased where the strain changes the film's area by over 5%, as it does in this cell. The size of that bias wasn't calculated.", "warnings": ["The film is perfectly ordered, and none of its elements is let gather at a face. Its contact angle is only formal."], "work_of_adhesion_J_per_m2": 2.94, "work_to_part_J_per_m2": 2.94, "work_to_part_before_sides_relax_J_per_m2": 3.59, "work_to_part_by_PET_MAD_J_per_m2": 2.59, "given_back_as_sides_relax_J_per_m2": {"film": 0.46, "ceramic": 0.2}, "contact_angle_degrees": 62, "metal_surface_energy_J_per_m2": 2.0, "ceramic_surface_energy_mean_of_both_faces_J_per_m2": 2.02, "first_layer_above_highest_ceramic_atom_angstrom": 1.71, "first_layer_to_nearest_ceramic_atom": {"Al–Si": {"least_angstrom": 2.42, "mean_angstrom": 2.5, "film_atoms": 6, "film_atoms_near_the_least": 6, "near_means_within_angstrom": 0.35}, "Al–Ti": {"least_angstrom": 2.79, "mean_angstrom": 2.93, "film_atoms": 6, "film_atoms_near_the_least": 5, "near_means_within_angstrom": 0.35}, "Ni–Si": {"least_angstrom": 2.25, "mean_angstrom": 2.33, "film_atoms": 6, "film_atoms_near_the_least": 6, "near_means_within_angstrom": 0.35}, "Ni–Ti": {"least_angstrom": 2.75, "mean_angstrom": 2.92, "film_atoms": 6, "film_atoms_near_the_least": 5, "near_means_within_angstrom": 0.35}}, "in_the_top_angstrom_of_a_cell_of_the_bare_face": "1 Si and 1 Ti", "area_angstrom2": 75.3, "film_principal_strains": [0.0673, 0.018], "angle_as_laid_between_film_shortest_in_plane_bond_and_face_shortest_repeat_degrees": 0.0, "k_mesh": [4, 3, 1], "crystals": ["TiSi₂ is indexed in Cmcm, with a = 3.521 Å, b = 13.469 Å, c = 3.562 Å, as DFT relaxed it. It started from the Materials Project's entry mp-1077503, which PET-MAD relaxed first.", "NiAl is indexed in Pm-3m, with a = 2.857 Å, as DFT relaxed it. It started from the Crystallography Open Database's entry 9008802, which PET-MAD relaxed first."], "structure_relaxed_by_PET_MAD": {"cell_angstrom": [[0.0, 7.125, 0.0], [-10.564, 0.0, 0.0], [0.0, 0.0, 30.775]], "elements": ["Si", "Si", "Si", "Si", "Si", "Si", "Ti", "Ti", "Ti", "Ti", "Ti", "Ti", "Si", "Si", "Si", "Si", "Si", "Si", "Si", "Si", "Si", "Si", "Si", "Si", "Ti", "Ti", "Ti", "Ti", "Ti", "Ti", "Si", "Si", "Si", "Si", "Si", "Si", "Si", "Si", "Si", "Si", "Si", "Si", "Ti", "Ti", "Ti", "Ti", "Ti", "Ti", "Si", "Si", "Si", "Si", "Si", "Si", "Si", "Si", "Si", "Si", "Si", "Si", "Ti", "Ti", "Ti", "Ti", "Ti", "Ti", "Si", "Si", "Si", "Si", "Si", "Si", "Al", "Al", "Al", "Al", "Al", "Al", "Ni", "Ni", "Ni", "Ni", "Ni", "Ni", "Al", "Al", "Al", "Al", "Al", "Al", "Ni", "Ni", "Ni", "Ni", "Ni", "Ni", "Al", "Al", "Al", "Al", "Al", "Al", "Ni", "Ni", "Ni", "Ni", "Ni", "Ni", "Al", "Al", "Al", "Al", "Al", "Al", "Ni", "Ni", "Ni", "Ni", "Ni", "Ni"], "positions_angstrom": [[-7.048, 0.886, 5.5], [-7.048, 4.448, 5.5], [-3.527, 0.886, 5.5], [-3.527, 4.448, 5.5], [-0.005, 0.886, 5.5], [-0.005, 4.448, 5.5], [-5.286, 2.667, 5.985], [-5.286, 6.23, 5.985], [-1.765, 2.667, 5.985], [-1.765, 6.23, 5.985], [-8.808, 2.667, 5.985], [-8.808, 6.23, 5.985], [-5.285, 0.888, 7.952], [-5.285, 4.451, 7.952], [-1.764, 0.888, 7.952], [-1.764, 4.451, 7.952], [-8.806, 0.888, 7.952], [-8.806, 4.451, 7.952], [-7.046, 2.67, 7.958], [-7.046, 6.232, 7.958], [-3.524, 2.67, 7.958], [-3.524, 6.232, 7.958], [-0.003, 2.67, 7.958], [-0.003, 6.232, 7.958], [-7.044, 0.89, 9.954], [-7.044, 4.452, 9.954], [-3.522, 0.89, 9.954], [-3.522, 4.452, 9.954], [-0.001, 0.89, 9.954], [-0.001, 4.452, 9.954], [-5.282, 2.672, 10.545], [-5.282, 6.234, 10.545], [-1.761, 2.672, 10.545], [-1.761, 6.234, 10.545], [-8.804, 2.672, 10.545], [-8.804, 6.234, 10.545], [-5.279, 0.891, 12.137], [-5.273, 4.455, 12.133], [-1.752, 0.891, 12.133], [-1.759, 4.452, 12.135], [-8.81, 0.888, 12.128], [-8.809, 4.454, 12.141], [-7.045, 2.671, 12.717], [-7.041, 6.237, 12.727], [-3.511, 2.667, 12.734], [-3.507, 6.246, 12.748], [0.004, 2.669, 12.76], [-0.01, 6.233, 12.744], [-7.064, 0.892, 14.71], [-7.021, 4.457, 14.706], [-3.525, 0.902, 14.745], [-3.525, 4.464, 14.709], [0.017, 0.881, 14.747], [-0.009, 4.459, 14.742], [-5.292, 2.685, 14.702], [-5.282, 6.252, 14.745], [-1.766, 2.672, 14.747], [-1.761, 6.244, 14.787], [-8.787, 2.667, 14.747], [-8.803, 6.225, 14.736], [-5.372, 0.969, 16.643], [-5.254, 4.455, 16.671], [-1.704, 0.952, 16.749], [-1.85, 4.408, 16.74], [-8.796, 0.795, 16.742], [-8.722, 4.456, 16.641], [-7.1, 2.699, 17.494], [-6.949, 6.172, 17.4], [-3.578, 2.627, 17.321], [-3.591, 6.392, 17.313], [0.14, 2.716, 17.059], [-0.077, 6.067, 17.543], [-7.592, 7.524, 19.34], [-12.703, 7.091, 19.323], [-9.184, 4.964, 19.35], [-15.938, 9.339, 19.245], [-14.357, 4.642, 19.208], [-11.116, 9.56, 19.422], [-8.788, 9.718, 19.044], [-13.443, 9.502, 19.456], [-10.143, 7.323, 19.381], [-6.723, 4.507, 19.091], [-15.754, 6.736, 19.042], [-11.753, 4.823, 19.404], [-9.204, 8.402, 21.309], [-14.465, 8.232, 21.27], [-10.924, 5.995, 21.323], [-7.441, 10.627, 21.2], [-16.262, 5.842, 21.224], [-12.693, 10.741, 21.342], [-6.407, 8.25, 21.298], [-11.892, 8.307, 21.32], [-8.247, 6.017, 21.288], [-15.348, 10.619, 21.222], [-13.647, 5.907, 21.246], [-10.047, 10.762, 21.276], [-7.415, 7.128, 23.255], [-12.697, 7.128, 23.255], [-9.176, 4.753, 23.255], [-16.218, 9.502, 23.255], [-14.458, 4.753, 23.255], [-10.936, 9.502, 23.255], [-8.295, 9.502, 23.255], [-13.578, 9.502, 23.255], [-10.056, 7.128, 23.255], [-6.535, 4.753, 23.255], [-15.338, 7.128, 23.255], [-11.817, 4.753, 23.255], [-9.176, 8.315, 25.275], [-14.458, 8.315, 25.275], [-10.936, 5.94, 25.275], [-7.415, 10.69, 25.275], [-16.219, 5.94, 25.275], [-12.697, 10.69, 25.275], [-6.535, 8.315, 25.275], [-11.817, 8.315, 25.275], [-8.295, 5.94, 25.275], [-15.338, 10.69, 25.275], [-13.578, 5.94, 25.275], [-10.056, 10.69, 25.275]]}, "structure_relaxed_by_DFT": {"cell_angstrom": [[0.0, 7.125, 0.0], [-10.564, 0.0, 0.0], [0.0, 0.0, 30.775]], "elements": ["Si", "Si", "Si", "Si", "Si", "Si", "Ti", "Ti", "Ti", "Ti", "Ti", "Ti", "Si", "Si", "Si", "Si", "Si", "Si", "Si", "Si", "Si", "Si", "Si", "Si", "Ti", "Ti", "Ti", "Ti", "Ti", "Ti", "Si", "Si", "Si", "Si", "Si", "Si", "Si", "Si", "Si", "Si", "Si", "Si", "Ti", "Ti", "Ti", "Ti", "Ti", "Ti", "Si", "Si", "Si", "Si", "Si", "Si", "Si", "Si", "Si", "Si", "Si", "Si", "Ti", "Ti", "Ti", "Ti", "Ti", "Ti", "Si", "Si", "Si", "Si", "Si", "Si", "Al", "Al", "Al", "Al", "Al", "Al", "Ni", "Ni", "Ni", "Ni", "Ni", "Ni", "Al", "Al", "Al", "Al", "Al", "Al", "Ni", "Ni", "Ni", "Ni", "Ni", "Ni", "Al", "Al", "Al", "Al", "Al", "Al", "Ni", "Ni", "Ni", "Ni", "Ni", "Ni", "Al", "Al", "Al", "Al", "Al", "Al", "Ni", "Ni", "Ni", "Ni", "Ni", "Ni"], "positions_angstrom": [[-7.048, 0.886, 5.5], [-7.048, 4.448, 5.5], [-3.527, 0.886, 5.5], [-3.527, 4.448, 5.5], [-0.005, 0.886, 5.5], [-0.005, 4.448, 5.5], [-5.286, 2.667, 5.985], [-5.286, 6.23, 5.985], [-1.765, 2.667, 5.985], [-1.765, 6.23, 5.985], [-8.808, 2.667, 5.985], [-8.808, 6.23, 5.985], [-5.285, 0.888, 7.952], [-5.285, 4.451, 7.952], [-1.764, 0.888, 7.952], [-1.764, 4.451, 7.952], [-8.806, 0.888, 7.952], [-8.806, 4.451, 7.952], [-7.046, 2.67, 7.958], [-7.046, 6.232, 7.958], [-3.524, 2.67, 7.958], [-3.524, 6.232, 7.958], [-0.003, 2.67, 7.958], [-0.003, 6.232, 7.958], [-7.044, 0.89, 9.954], [-7.044, 4.452, 9.954], [-3.522, 0.89, 9.954], [-3.522, 4.452, 9.954], [-0.001, 0.89, 9.954], [-0.001, 4.452, 9.954], [-5.282, 2.672, 10.545], [-5.282, 6.234, 10.545], [-1.761, 2.672, 10.545], [-1.761, 6.234, 10.545], [-8.804, 2.672, 10.545], [-8.804, 6.234, 10.545], [-5.276, 0.89, 12.139], [-5.28, 4.455, 12.134], [-1.76, 0.89, 12.133], [-1.754, 4.452, 12.134], [-8.809, 0.889, 12.13], [-8.811, 4.451, 12.141], [-7.045, 2.67, 12.694], [-7.047, 6.236, 12.695], [-3.515, 2.675, 12.702], [-3.511, 6.236, 12.717], [-0.002, 2.659, 12.734], [-0.007, 6.237, 12.713], [-7.053, 0.879, 14.711], [-7.027, 4.457, 14.696], [-3.525, 0.903, 14.728], [-3.521, 4.453, 14.713], [0.015, 0.87, 14.747], [-0.006, 4.455, 14.737], [-5.288, 2.68, 14.703], [-5.279, 6.247, 14.714], [-1.767, 2.668, 14.732], [-1.761, 6.234, 14.773], [-8.787, 2.659, 14.732], [-8.806, 6.221, 14.727], [-5.35, 0.947, 16.626], [-5.262, 4.476, 16.664], [-1.715, 0.95, 16.738], [-1.838, 4.387, 16.729], [-8.785, 0.8, 16.738], [-8.728, 4.448, 16.627], [-7.082, 2.697, 17.479], [-6.966, 6.173, 17.44], [-3.587, 2.638, 17.318], [-3.573, 6.372, 17.317], [0.149, 2.695, 17.098], [-0.074, 6.064, 17.546], [-7.609, 7.547, 19.324], [-12.713, 7.092, 19.31], [-9.187, 4.985, 19.323], [-15.956, 9.34, 19.236], [-14.361, 4.64, 19.207], [-11.145, 9.602, 19.431], [-8.805, 9.723, 19.004], [-13.465, 9.494, 19.439], [-10.2, 7.387, 19.318], [-6.738, 4.493, 19.068], [-15.75, 6.726, 19.024], [-11.735, 4.845, 19.401], [-9.21, 8.395, 21.275], [-14.479, 8.23, 21.237], [-10.914, 6.014, 21.283], [-7.43, 10.615, 21.165], [-16.256, 5.828, 21.186], [-12.706, 10.756, 21.313], [-6.411, 8.234, 21.279], [-11.915, 8.316, 21.29], [-8.209, 5.987, 21.261], [-15.334, 10.616, 21.21], [-13.679, 5.917, 21.228], [-10.036, 10.78, 21.244], [-7.416, 7.127, 23.21], [-12.698, 7.127, 23.21], [-9.176, 4.752, 23.21], [-16.219, 9.502, 23.21], [-14.458, 4.752, 23.21], [-10.937, 9.502, 23.21], [-8.296, 9.502, 23.21], [-13.578, 9.502, 23.21], [-10.057, 7.127, 23.21], [-6.535, 4.752, 23.21], [-15.339, 7.127, 23.21], [-11.817, 4.752, 23.21], [-9.176, 8.314, 25.231], [-14.458, 8.314, 25.231], [-10.937, 5.94, 25.231], [-7.416, 10.689, 25.231], [-16.219, 5.94, 25.231], [-12.698, 10.689, 25.231], [-6.535, 8.314, 25.231], [-11.817, 8.314, 25.231], [-8.296, 5.94, 25.231], [-15.339, 10.689, 25.231], [-13.578, 5.94, 25.231], [-10.057, 10.689, 25.231]]}, "notes_on_the_results": {"warnings": ["The ceramic's top, from which the height is taken, is at its highest Si, and 0.36 Å above the bare face's. Of the atoms in its outer 1 Å, 5 of 6 Si have risen by 0.14 to 0.36 Å. The rest have kept their heights within 0.1 Å.", "By PET-MAD's energies of known phases, these two would react, by 0.03 eV an atom. This is their contact before any new phase has grown."]}, "run_times": ["search of a film's placings with PET-MAD (120 atoms): 116 s on 16 vCPUs (AMD EPYC).", "r²SCAN+rVV10 relaxation of a slab, 5 runs (48 to 120 atoms): 44 to 484 s each on 16 vCPUs (AMD EPYC, Intel Xeon)."]}